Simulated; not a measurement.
{"material": "amorphous SiO₂/largely crystalline HfO₂ with an oxide layer of 50% La and 50% Th", "family": "dipole layers between amorphous silica and largely crystalline hafnia", "design": {"dopant": "Th", "codopant": "La", "share": 50}, "added_cations_1e14_per_cm2": {"La": 3.63, "Th": 3.63}, "method": "Learned potentials made this structure. NEP89 quenched the two films, and PET-MAD relaxed them, and then, with every mass set to 25 u, melted the middle of the stack at 5000 K, held it at 3200 K for 4.5 ps, cooled it to 1400 K in 9 ps and then to 100 K, and relaxed it. r²SCAN at 500 eV (PAW, Γ point, dipole correction) then relaxed it for up to 12 steps, towards 0.12 eV/Å. Atoms tagged 0 stayed where the potentials put them, and those tagged 2 moved as one body. The undoped stacks' and crystalline oxides' values were calculated beforehand in the DFT code, with the same PAW files. A threshold shift is the vacuum step of a blank, which is the same stack with a layer of HfO₂, less this stack's.", "check_against_measurements": "This method missed its check: for six elements, differences between mean shifts were 0.32 V off, where 0.25 was allowed and predicting no change gives 0.44. That supports a large change's direction, and not its size. The other quantities are unchecked. No measured shift was compared for Th.", "limits": "There is no silicon channel, gate metal or fixed charge, and the layer was put at the interface by hand. The potentials have no explicit long-range electrostatics. PET-MAD's energies favour large dipoles more than r²SCAN's do, so it probably exaggerates differences between layers. The slab's free faces can set its gap. The melt's height is fixed by an assumed volume for each oxide, which the added thickness mostly repeats.", "note": "This is one small glass. Its step scatters from glass to glass by 0.6 to 1.2 V, depending on the layer, so only the mean of many is a prediction. A state's shares are as the DFT code divides it among the atoms, and another division would give other shares.", "zero_of_the_shifts": "The blank only adds HfO₂ to HfO₂, which should shift nothing, yet its vacuum step lies 0.26 ± 0.05 V from that of the stack with no layer, for an unknown cause. So the zero of these shifts is unsure by about that much, and those from the blank were mostly more negative than the measured ones.", "threshold_shift_of_all_cells_V": {"mean": -0.472, "standard_error": 0.069, "cells": 128, "mean_from_the_stack_with_no_layer": -0.207}, "r2SCAN": {"vacuum_step_hafnia_less_silica_eV": -0.276, "slab_gap_eV": 4.333, "highest_filled_state_shares": {"O": 0.94, "Si": 0.0, "Hf": 0.05, "Th": 0.01, "La": 0.0}, "lowest_empty_state_shares": {"O": 0.45, "Si": 0.04, "Hf": 0.47, "Th": 0.01, "La": 0.03}, "threshold_shift_V": -1.089, "largest_force_left_eV_per_angstrom": 0.069, "dopants": {"La": {"effective_coordination_number": 4.71, "oxygen_bond_angstrom": 2.367, "share_of_its_oxygens_on_Si": 0.47, "share_of_its_oxygens_on_Hf": 0.59}, "Th": {"effective_coordination_number": 5.66, "oxygen_bond_angstrom": 2.32, "share_of_its_oxygens_on_Si": 0.42, "share_of_its_oxygens_on_Hf": 0.71}}, "Si_O_Si_bridges": 40, "oxygens_on_one_Si": 16, "O_O_bonds": 0}, "structure_from_the_learned_potentials": {"cell_angstrom": [10.5, 10.5, 30.0], "elements": "O O O O O Si Si O Si Si Si Si O O O O O O Si O O O Si O Si Si O Si Si O O O O O O Si O O O O Si O O O O Si Si Si O O O Si Si Si O O O O O O O Si O O O Si O O Si Si O O Hf O O O Hf Hf O O O O Hf O O Hf O O Hf O Hf O O O Hf O O O O O Hf Hf O O O O O O O Hf O O O O O O O Hf Hf Hf Hf O O O O O Hf O O Hf Hf O O Hf Hf O O Hf Hf O Hf Hf O O O Th O O La O O Th O O O O La Th O Th O La O O La O", "tags": "0001110111010010110000111011001110100011000101001010110000100111100011111221121121211121112222111222211222222112111211222111222222121121121112211111111111111111111111", "positions_angstrom": [[0.65, 7.372, 8.8], [7.923, 1.244, 9.028], [8.606, 9.774, 6.015], [10.323, 2.397, 13.853], [5.837, 4.517, 12.062], [8.111, 6.688, 10.077], [7.054, 9.508, 6.458], [7.034, 6.896, 11.269], [7.919, 2.848, 9.397], [5.686, 6.14, 11.843], [3.577, 5.791, 7.39], [5.017, 0.226, 17.157], [9.646, 9.429, 8.323], [1.666, 3.479, 5.463], [0.542, 6.299, 13.485], [0.365, 2.667, 7.561], [0.323, 10.339, 13.908], [2.3, 5.868, 11.465], [6.63, 6.561, 7.193], [2.725, 1.775, 7.085], [2.504, 6.864, 6.791], [7.392, 6.573, 8.638], [0.866, 1.276, 13.339], [4.345, 5.448, 15.744], [5.269, 3.349, 11.093], [6.426, 0.661, 8.766], [5.679, 0.323, 10.167], [9.407, 4.318, 11.544], [10.016, 9.482, 6.755], [9.395, 3.806, 5.69], [0.75, 9.319, 10.583], [9.081, 5.482, 10.419], [5.39, 6.857, 13.205], [0.58, 0.2, 6.572], [4.928, 2.004, 11.973], [1.262, 1.297, 7.574], [8.175, 3.65, 8.004], [7.003, 2.709, 5.764], [8.91, 3.022, 10.652], [3.146, 0.132, 10.957], [0.353, 3.848, 6.415], [1.536, 0.612, 9.003], [5.041, 6.431, 7.482], [5.198, 9.906, 12.545], [3.737, 4.37, 6.644], [9.379, 5.065, 17.294], [5.783, 1.675, 6.073], [3.136, 2.977, 6.079], [0.479, 4.212, 11.822], [4.432, 2.27, 5.346], [4.902, 8.549, 19.144], [7.929, 3.869, 6.417], [3.346, 5.384, 10.364], [1.573, 0.24, 10.586], [6.676, 9.743, 8.031], [6.801, 7.912, 6.288], [5.627, 1.62, 7.708], [6.175, 0.134, 5.632], [4.66, 6.32, 10.596], [0.434, 5.36, 7.031], [0.163, 8.031, 6.338], [10.333, 8.564, 9.506], [0.857, 1.175, 11.668], [3.835, 3.828, 10.532], [8.607, 4.583, 12.923], [0.928, 6.899, 7.244], [2.892, 5.455, 8.822], [7.207, 5.324, 6.306], [4.632, 0.435, 11.477], [1.443, 5.207, 12.716], [6.386, 3.134, 9.934], [2.451, 4.476, 13.751], [10.006, 2.606, 19.418], [1.52, 0.173, 22.641], [10.264, 8.279, 24.651], [6.842, 6.3, 20.916], [6.73, 2.441, 19.298], [3.267, 1.59, 23.124], [2.399, 1.514, 13.799], [3.365, 1.331, 20.849], [6.768, 0.22, 24.596], [1.304, 1.723, 19.105], [10.265, 6.838, 23.127], [2.994, 9.353, 20.473], [6.123, 3.648, 14.899], [8.707, 5.474, 20.562], [5.016, 7.953, 22.837], [5.512, 0.776, 18.7], [1.345, 0.099, 20.445], [9.551, 8.64, 16.181], [5.016, 9.426, 24.226], [8.527, 5.425, 22.642], [3.266, 0.221, 24.597], [8.513, 7.951, 22.84], [6.46, 7.856, 18.106], [6.65, 9.277, 20.982], [8.59, 1.135, 15.914], [6.762, 8.279, 24.654], [5.016, 2.704, 22.834], [6.768, 5.469, 24.596], [5.017, 4.176, 24.224], [1.541, 5.691, 20.456], [2.878, 3.234, 16.669], [10.269, 5.47, 24.601], [3.267, 5.471, 24.599], [3.267, 8.281, 24.652], [8.528, 0.173, 22.642], [1.519, 5.423, 22.642], [10.269, 0.219, 24.599], [2.957, 8.64, 18.447], [8.149, 3.713, 19.837], [8.517, 2.702, 22.839], [3.354, 6.459, 21.01], [10.125, 9.428, 20.426], [8.751, 6.014, 18.516], [1.516, 7.951, 22.84], [10.259, 6.742, 20.934], [6.073, 4.904, 16.531], [3.265, 6.841, 23.126], [6.764, 6.84, 23.127], [1.517, 9.426, 24.226], [5.591, 5.981, 18.482], [2.687, 4.556, 19.204], [1.612, 6.975, 18.831], [5.021, 0.177, 22.641], [10.268, 3.029, 24.648], [8.517, 9.425, 24.226], [6.765, 3.03, 24.65], [1.519, 2.702, 22.837], [1.519, 4.175, 24.226], [8.296, 10.288, 20.552], [3.269, 3.029, 24.651], [4.982, 1.228, 15.927], [5.044, 5.499, 20.391], [6.766, 1.592, 23.126], [0.038, 4.275, 20.458], [3.147, 7.726, 16.661], [8.52, 4.175, 24.226], [4.944, 10.19, 20.593], [6.659, 1.322, 21.008], [9.131, 10.082, 14.854], [10.268, 1.588, 23.124], [5.018, 5.426, 22.64], [10.218, 1.407, 21.071], [5.171, 3.568, 20.167], [10.096, 8.187, 18.297], [8.989, 8.059, 10.301], [8.456, 1.246, 19.054], [4.82, 7.895, 15.046], [3.477, 10.472, 17.628], [8.238, 4.698, 16.184], [3.406, 2.484, 18.727], [8.144, 8.565, 13.804], [10.402, 6.105, 16.576], [5.862, 3.29, 17.69], [8.018, 8.833, 18.85], [2.264, 5.51, 16.799], [3.863, 2.898, 14.672], [6.659, 6.94, 16.279], [8.182, 2.696, 14.459], [10.173, 3.753, 17.726], [7.432, 9.572, 11.961], [8.012, 0.705, 13.316], [1.234, 9.662, 18.518], [9.094, 6.604, 14.515], [5.832, 9.36, 16.793]]}, "structure_after_r2SCAN": {"cell_angstrom": [10.5, 10.5, 30.0], "elements": "O O O O O Si Si O Si Si Si Si O O O O O O Si O O O Si O Si Si O Si Si O O O O O O Si O O O O Si O O O O Si Si Si O O O Si Si Si O O O O O O O Si O O O Si O O Si Si O O Hf O O O Hf Hf O O O O Hf O O Hf O O Hf O Hf O O O Hf O O O O O Hf Hf O O O O O O O Hf O O O O O O O Hf Hf Hf Hf O O O O O Hf O O Hf Hf O O Hf Hf O O Hf Hf O Hf Hf O O O Th O O La O O Th O O O O La Th O Th O La O O La O", "tags": "0001110111010010110000111011001110100011000101001010110000100111100011111221121121211121112222111222211222222112111211222111222222121121121112211111111111111111111111", "positions_angstrom": [[0.65, 7.372, 8.8], [7.923, 1.244, 9.028], [8.606, 9.774, 6.015], [10.49, 2.408, 13.822], [5.834, 4.468, 12.06], [8.176, 6.638, 10.043], [7.054, 9.508, 6.458], [7.14, 6.762, 11.269], [7.947, 2.838, 9.389], [5.74, 6.082, 11.78], [3.577, 5.791, 7.39], [5.019, 0.039, 17.025], [9.646, 9.429, 8.323], [1.666, 3.479, 5.463], [0.629, 6.237, 13.444], [0.365, 2.667, 7.561], [0.427, 10.315, 13.881], [2.444, 5.864, 11.494], [6.63, 6.561, 7.193], [2.725, 1.775, 7.085], [2.504, 6.864, 6.791], [7.392, 6.573, 8.638], [0.972, 1.244, 13.296], [4.384, 5.235, 15.603], [5.284, 3.319, 11.066], [6.426, 0.661, 8.766], [5.668, 0.309, 10.146], [9.522, 4.307, 11.44], [10.016, 9.482, 6.755], [9.395, 3.806, 5.69], [0.762, 9.304, 10.577], [9.198, 5.453, 10.29], [5.397, 6.868, 13.082], [0.58, 0.2, 6.572], [4.94, 1.975, 11.935], [1.262, 1.297, 7.574], [8.175, 3.65, 8.004], [7.003, 2.709, 5.764], [8.99, 2.999, 10.594], [3.159, 0.077, 10.92], [0.353, 3.848, 6.415], [1.536, 0.612, 9.003], [5.041, 6.431, 7.482], [5.205, 9.892, 12.53], [3.737, 4.37, 6.644], [9.404, 4.947, 17.157], [5.783, 1.675, 6.073], [3.136, 2.977, 6.079], [0.596, 4.206, 11.691], [4.432, 2.27, 5.346], [4.931, 8.359, 19.016], [7.929, 3.869, 6.417], [3.412, 5.357, 10.337], [1.586, 0.223, 10.575], [6.676, 9.743, 8.031], [6.801, 7.912, 6.288], [5.627, 1.62, 7.708], [6.175, 0.134, 5.632], [4.768, 6.248, 10.488], [0.434, 5.36, 7.031], [0.163, 8.031, 6.338], [10.339, 8.564, 9.505], [0.868, 1.178, 11.623], [3.866, 3.786, 10.463], [8.705, 4.559, 12.804], [0.928, 6.899, 7.244], [2.892, 5.455, 8.822], [7.207, 5.324, 6.306], [4.626, 0.405, 11.462], [1.53, 5.148, 12.681], [6.423, 3.127, 9.93], [2.495, 4.361, 13.699], [10.001, 2.433, 19.234], [1.499, -0.002, 22.464], [10.243, 8.104, 24.475], [6.823, 6.118, 20.746], [6.729, 2.279, 19.12], [3.246, 1.415, 22.948], [2.539, 1.393, 13.642], [3.324, 1.163, 20.677], [6.748, 0.045, 24.419], [1.282, 1.536, 18.915], [10.244, 6.664, 22.951], [3.004, 9.18, 20.348], [6.219, 3.496, 14.76], [8.691, 5.288, 20.401], [4.995, 7.778, 22.661], [5.504, 0.614, 18.548], [1.349, -0.063, 20.277], [9.591, 8.546, 16.048], [4.996, 9.251, 24.05], [8.507, 5.25, 22.465], [3.246, 0.046, 24.421], [8.492, 7.776, 22.663], [6.477, 7.679, 17.965], [6.654, 9.112, 20.853], [8.675, 1.084, 15.804], [6.742, 8.104, 24.477], [4.995, 2.529, 22.658], [6.747, 5.294, 24.42], [4.996, 4.001, 24.048], [1.521, 5.498, 20.286], [2.896, 3.053, 16.528], [10.248, 5.295, 24.425], [3.246, 5.296, 24.422], [3.246, 8.106, 24.475], [8.507, -0.002, 22.465], [1.498, 5.248, 22.466], [10.248, 0.044, 24.422], [2.971, 8.417, 18.36], [8.153, 3.552, 19.614], [8.496, 2.527, 22.662], [3.332, 6.286, 20.83], [10.116, 9.272, 20.266], [8.722, 5.874, 18.356], [1.495, 7.776, 22.664], [10.234, 6.564, 20.748], [6.117, 4.772, 16.396], [3.244, 6.666, 22.95], [6.743, 6.665, 22.951], [1.496, 9.251, 24.05], [5.604, 5.801, 18.316], [2.672, 4.374, 19.034], [1.58, 6.792, 18.684], [5.0, 0.002, 22.464], [10.248, 2.854, 24.472], [8.496, 9.25, 24.05], [6.744, 2.855, 24.474], [1.499, 2.527, 22.661], [1.498, 4.0, 24.05], [8.284, 10.13, 20.384], [3.248, 2.854, 24.474], [4.984, 1.057, 15.81], [5.026, 5.32, 20.223], [6.745, 1.417, 22.949], [0.012, 4.088, 20.317], [3.166, 7.487, 16.583], [8.499, 4.0, 24.049], [4.958, 10.013, 20.44], [6.651, 1.151, 20.832], [9.208, 10.029, 14.766], [10.247, 1.413, 22.948], [4.997, 5.251, 22.464], [10.202, 1.249, 20.893], [5.169, 3.399, 19.993], [10.098, 8.041, 18.185], [9.001, 8.034, 10.282], [8.453, 1.086, 18.876], [4.744, 7.78, 14.962], [3.493, 10.23, 17.49], [8.291, 4.567, 16.028], [3.383, 2.3, 18.57], [8.226, 8.527, 13.697], [10.405, 6.017, 16.454], [5.889, 3.135, 17.517], [8.009, 8.679, 18.708], [2.235, 5.296, 16.626], [3.98, 2.783, 14.578], [6.683, 6.794, 16.116], [8.306, 2.653, 14.336], [10.246, 3.666, 17.587], [7.42, 9.521, 11.922], [8.146, 0.665, 13.191], [1.266, 9.465, 18.392], [9.132, 6.57, 14.437], [5.858, 9.191, 16.658]]}, "run_times": ["melt and quench of 2 cells with the learned potential PET-MAD, 64 runs (166 atoms): 2,621 to 6,286 s each on 4 vCPUs (AMD EPYC, Intel Xeon).", "r²SCAN relaxation, 128 runs (166 atoms): 142 to 2,035 s each on 16 vCPUs (AMD EPYC, Intel Xeon).", "HSE06 single point, 4 runs (166 atoms): 445 to 639 s each on 16 vCPUs (AMD EPYC)."]}